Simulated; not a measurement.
{"formula": "Cd2SnSiAs4", "space_group": "I-42m", "property": "Bader charges", "method": {"name": "r²SCAN+rVV10, with Bader's analysis of the density", "program": "our DFT code", "known_error": "In our tests on over 100 crystals, our DFT code's and VASP's mean charges of an element differed by 0.01 e in the median, and by about 0.3 e at most, in perchlorates, where our DFT code's match a calculation with all the electrons."}, "notes": ["A Bader charge is not an oxidation state: in a salt it's usually smaller, and in an alloy it also counts how the atoms share the space.", "Our own script averages the atoms' charges, and gives any maximum of the density on a bond between two like atoms of a non-metal or metalloid to those atoms.", "Electrons between the atoms, as in an electride, count as an atom's unless the density has a maximum there.", "The values leave out spin–orbit coupling."], "caution": "The crystal's structure or ground state is in some doubt; see the notes after the results.", "structure": {"cell": {"a": 5.803, "c": 12.229}, "sites": [["Cd", "4d", 0, 0.5, 0.25], ["Sn", "2a", 0, 0, 0], ["Si", "2b", 0, 0, 0.5], ["As", "8i", 0.2289, 0.2289, 0.3814]], "relaxed_in": "r²SCAN+rVV10", "starting_structure": "a calculated one from the Alexandria database"}, "values": {"mean_charges_e": {"Cd": 0.54, "Sn": 0.85, "Si": 1.29, "As": -0.81}, "mean_basin_volumes_Å3": {"Cd": 22.6, "Sn": 25.4, "Si": 14.2, "As": 30.3}}, "ground_state": {"method": "r²SCAN+rVV10", "program": "our DFT code", "energy_above_hull_meV_per_atom": 48, "magnetic_order": "none"}, "notes_on_the_results": {"notes": ["The remaining notes are on the crystal's structure and ground state.", "Another structure of this formula, one from OQMD in space group I-4, lies 46 meV per atom below the crystal.", "The ground state's bands, in r²SCAN+rVV10, touch or overlap only slightly, and that functional can close a real gap."]}, "run_times": {"this_property": ["Our DFT code, r²SCAN+rVV10 single point with Bader charges (8 atoms, 432 k-points): 31 s on 4 vCPUs (AMD EPYC)."]}}